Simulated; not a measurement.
{"formula": "CsNaMnBr4", "space_group": "P2_1/m", "property": "electric field gradients and quadrupole couplings", "method": {"name": "r²SCAN+U+rVV10 (U = 1.7 eV on Mn)", "program": "dft", "known_error": "In our tests on 74 crystals, none a known magnet or with a U, 83 quadrupole couplings lay typically 10% from the measured ones, but small ones can be far off, and in four salts with nearly degenerate d orbitals Fe's Mössbauer splittings were mostly 1.6 to 3 times too large."}, "notes": ["The gradients are for atoms at rest. Vzz is the tensor's principal value of largest size. A coupling is the size of eQVzz/h, for the isotope's tabulated quadrupole moment Q (Stone, IAEA, INDC(NDS)-0833, 2021). A site's number counts its element's sites in the structure's order.", "The gradients are those of the magnetic state, whose order, uneven filling of the orbitals or slight distortion can give a site a gradient or an asymmetry that the structure's symmetry forbids. Where it makes a site's atoms differ, the largest is given. An NQR line leaves out the hyperfine field of that order, which would split it.", "The remaining notes are on the crystal's structure and ground state.", "In our tests on five chlorides and bromides, the gap in r²SCAN with a U was up to 1.5 eV too narrow.", "r²SCAN+U+rVV10 can choose the wrong magnetic order, or give one to a crystal that really has none."], "values": {"sites": {"Cs": {"Vzz_1e21_V_per_m2": -4.11, "asymmetry": 0.35, "isotope": "133Cs", "quadrupole_coupling_size_MHz": 0.341, "highest_NQR_line_MHz": 0.072}, "Na": {"Vzz_1e21_V_per_m2": -0.65, "asymmetry": 0.47, "isotope": "23Na", "quadrupole_coupling_size_MHz": 1.63, "highest_NQR_line_MHz": 0.842}, "Mn": {"Vzz_1e21_V_per_m2": 1.68, "asymmetry": 0.58, "isotope": "55Mn", "quadrupole_coupling_size_MHz": 13.4, "highest_NQR_line_MHz": 3.79}, "Br1": {"Vzz_1e21_V_per_m2": 14.9, "asymmetry": 0.33, "Vzz_axis": "towards a neighbouring Mn", "isotope": "79Br", "quadrupole_coupling_size_MHz": 111, "highest_NQR_line_MHz": 56.5}, "Br2": {"Vzz_1e21_V_per_m2": 13.7, "asymmetry": 0.05, "Vzz_axis": "towards a neighbouring Mn", "isotope": "79Br", "quadrupole_coupling_size_MHz": 102, "highest_NQR_line_MHz": 51.1}, "Br3": {"Vzz_1e21_V_per_m2": 10.7, "asymmetry": 0.23, "Vzz_axis": "towards a neighbouring Mn", "isotope": "79Br", "quadrupole_coupling_size_MHz": 80.2, "highest_NQR_line_MHz": 40.5}}}, "structure": {"cell": {"a": 6.883, "b": 7.466, "c": 9.676, "beta": 108.58}, "sites": [["Cs", "2e", 0.2391, 0.25, 0.0589], ["Na", "2e", 0.1961, 0.25, 0.5373], ["Mn", "2e", 0.7812, 0.25, 0.6748], ["Br", "2e", 0.5334, 0.25, 0.4254], ["Br", "2e", 0.6271, 0.25, 0.8757], ["Br", "4f", 0.0335, -0.0047, 0.7127]], "relaxed_in": "r²SCAN+U+rVV10 (U = 1.7 eV on Mn)", "starting_structure": "a calculated one from the Alexandria database"}, "ground_state": {"method": "r²SCAN+U+rVV10", "program": "dft", "energy_above_hull_meV_per_atom": 74, "magnetic_order": "antiferromagnetic"}, "notes_on_the_results": {"notes": ["By Löwdin's projections, Br1's p orbital along the axis of Vzz holds 1.77 electrons, and the two across it 1.92 each on average; Br2's p orbital along the axis of Vzz holds 1.78 electrons, and the two across it 1.88 each on average; Br3's p orbital along the axis of Vzz holds 1.81 electrons, and the two across it 1.89 each on average. These counts move charge from anions to cations, so they compare only between sites with like neighbours, and to about 0.03 electron. In our tests an imbalance of under 0.2 electron followed the gradient poorly."]}, "run_times": {"this_property": ["r²SCAN+U+rVV10 single point with electric field gradients (14 atoms, 90 k-points, spin-polarised): 61 s on 16 vCPUs (Intel Xeon).", "r²SCAN+U+rVV10 single point (14 atoms, 90 k-points, spin-polarised): 58 s on 16 vCPUs (Intel Xeon).", "Together these used 32 vCPU-minutes."]}}